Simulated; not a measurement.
{"formula": "Ba4(HF2)(PF6)3F4", "space_group": "P-1", "property": "relaxed structure and formation energy", "method": {"name": "r²SCAN", "program": "dft", "known_error": "On oxides and halides in our tests, it missed measured formation enthalpies by 0.07 eV per atom and volumes by 1% on average. Its competing phases and elements may have used any of our builds. Put on one zero, their energies agreed within 0.13 meV per atom in nine of ten, but about one magnetic run in fifty ended in another state."}, "notes": ["A learned potential took the relaxation's first steps, and DFT finished it. No distortion of lower symmetry was looked for, except any that an order of spins or orbitals brings, so the crystal may be unstable against one.", "The hull is built from a list of measured and predicted phases of these elements, in the same method. Most of those were relaxed by a learned potential and then loosely by DFT, which in a few left the potential's cell as it was.", "A label such as Ba1 counts that element's sites, in the structure's order.", "The formation energy is relative to bcc Ba, black P (measured enthalpies usually start from red P or else from white P, which lies higher), H₂ molecules and F₂ molecules.", "Our list of phases has no other structure of this formula, so none was compared.", "The gap of a halide in r²SCAN is typically 25 to 35% too narrow, by our tests."], "values": {"formation_energy_eV_per_atom": -3.321, "energy_above_hull_meV_per_atom": 8, "cohesive_energy_eV_per_atom": 4.63, "band_gap_eV": 7.26, "gap_is_direct": true, "least_direct_gap_eV": 7.26, "density_g_per_cm3": 4.09, "volume_Å3_per_atom": 13.96, "magnetic_order": "none", "dimensions_of_bonding": 3, "is_polar": false, "nearest_neighbours_Å": {"H–F": 1.14, "P–F": 1.6, "Ba–F": 2.53}, "neighbours": {"Ba1": "11 F at 2.54 to 3.22 Å [1 more F at 3.73 Å]", "Ba2": "12 F at 2.53 to 3.23 Å [1 more F at 3.87 Å]", "P1 and P2": "6 F at 1.60 to 1.63 Å", "H": "2 F at 1.14 Å (180° apart)", "F1, F4, F6, F7, F9 and F12": "1 P at 1.61 to 1.63 Å and 2 Ba at 2.97 to 3.23 Å", "F2, F3 and F10": "1 P at 1.60 Å and 1 Ba at 2.88 to 2.91 Å", "F5 and F8": "3 Ba at 2.53 to 2.56 Å", "F11": "1 H at 1.14 Å and 2 Ba at 2.65 and 2.66 Å (Ba–F–Ba 138°)"}, "lowest_mixture_of_other_formulas": [{"formula": "Ba(PF6)F", "space_group": "P-1", "share_of_atoms": 0.844, "formation_energy_eV_per_atom": -3.346, "structure_is_by_analogy": true}, {"formula": "BaHF3", "space_group": "P2_1/m", "share_of_atoms": 0.156, "formation_energy_eV_per_atom": -3.236, "structure_is_by_analogy": true}], "energy_above_that_mixture_meV_per_atom": 8}, "structure": {"cell": {"a": 4.713, "b": 9.039, "c": 11.57, "alpha": 67.67, "beta": 85.57, "gamma": 78.45}, "sites": [["Ba", "2i", 0.25, 0.1978, 0.2048], ["Ba", "2i", 0.4036, 0.4376, 0.7473], ["P", "1a", 0, 0, 0], ["P", "2i", 0.1606, 0.2193, 0.561], ["H", "1e", 0.5, 0.5, 0], ["F", "2i", 0.0176, 0.7202, 0.3336], ["F", "2i", 0.0414, 0.0515, 0.6186], ["F", "2i", 0.1116, 0.6973, 0.5313], ["F", "2i", 0.1211, 0.1685, 0.9561], ["F", "2i", 0.1368, 0.4776, 0.2216], ["F", "2i", 0.1985, 0.949, 0.8962], ["F", "2i", 0.261, 0.9124, 0.1007], ["F", "2i", 0.2887, 0.7145, 0.7677], ["F", "2i", 0.2865, 0.388, 0.5072], ["F", "2i", 0.343, 0.1616, 0.4578], ["F", "2i", 0.4093, 0.3999, 0.9863], ["F", "2i", 0.4352, 0.1379, 0.6569]], "relaxed_in": "r²SCAN", "before_relaxation": {"source": "a calculated one from the Materials Project", "space_group": "P-1", "cell": {"a": 4.803, "b": 9.303, "c": 11.876, "alpha": 67.52, "beta": 85.01, "gamma": 78.96}, "sites": [["Ba", "2i", 0.2653, 0.1969, 0.2065], ["Ba", "2i", 0.3822, 0.4422, 0.7542], ["P", "1a", 0, 0, 0], ["P", "2i", 0.1656, 0.2197, 0.5539], ["H", "1e", 0.5, 0.5, 0], ["F", "2i", 0.0076, 0.7221, 0.3404], ["F", "2i", 0.0456, 0.0544, 0.6116], ["F", "2i", 0.1054, 0.6993, 0.5356], ["F", "2i", 0.1204, 0.167, 0.9554], ["F", "2i", 0.1535, 0.4792, 0.217], ["F", "2i", 0.1952, 0.9523, 0.8955], ["F", "2i", 0.26, 0.9154, 0.0972], ["F", "2i", 0.2683, 0.714, 0.7764], ["F", "2i", 0.2918, 0.3863, 0.4987], ["F", "2i", 0.3438, 0.1644, 0.4497], ["F", "2i", 0.4056, 0.4007, 0.9894], ["F", "2i", 0.4399, 0.1398, 0.6456]]}}, "notes_on_the_results": {"notes": ["Through its 11 F, Ba1 shares a face with 1 P, edges with 6 Ba, and corners with 4 P. Through its 12 F, Ba2 shares a face with 1 P, edges with 7 Ba, and corners with 5 P. Through its 6 F, P1 shares faces with 2 Ba, and corners with 6 Ba. Through its 6 F, P2 shares a face with 1 Ba, and corners with 6 Ba.", "The relaxed crystal is itself among the listed phases, one from the Materials Project, and the Materials Project or the COD lists a sample in its space group.", "No moments survive from a start with parallel spins.", "The band gap is direct, at Γ."]}, "run_times": {"relaxation_and_ground_state": ["The learned potential PET-MAD, first guess at the structure, which DFT may not use (32 atoms): 20 s on 4 vCPUs (AMD EPYC).", "r²SCAN single point, 2 runs (32 atoms): 19 s (30 k-points, spin-polarised) and 21 s (96 k-points) on 16 vCPUs (AMD EPYC).", "r²SCAN relaxation (32 atoms, 30 k-points, 7 steps): 19 s on 16 vCPUs (AMD EPYC).", "r²SCAN single point with band energies, 2 runs (32 atoms, 30 k-points): 10 s (bands at 7 k-points) and 28 s (bands at 124 k-points) on 16 vCPUs (AMD EPYC).", "Together these used 27 vCPU-minutes."]}}